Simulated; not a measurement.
{"formula": "AgMnSe2", "space_group": "P-3m1", "property": "optical response and colour of a metal", "method": {"name": "r²SCAN", "program": "dft", "known_error": "In our tests on 21 metals, its reflectance near 633 nm missed the measured one by 4 percentage points in the median, but by 19 to 28 in copper, TiN and AuAl₂, and in an earlier test by 38 in VN."}, "notes": ["The spectrum is that of independent particles, without local fields or spin–orbit coupling. The free electrons' damping isn't calculated, but taken as 0.1 eV. The transitions between bands are smeared by 0.1 eV, and their lifetimes, which would smooth peaks and dips, are left out.", "A reflectance is a flat surface's at normal incidence, and the colour is that of its mirror reflection in daylight. They and ε are means over polarisations. The film is free-standing and has that mean ε, and the sunlight is AM1.5G. The sphere is far smaller than the wavelength, and a value for a range is a mean over photon energy. The dip is the lowest clear local minimum from 390 to 750 nm, and its place is only rough.", "r²SCAN puts the filled d bands of Ag too high, so any transitions from them begin too low, in a true metal by some tenths of an eV. These are the figures of the magnetic order that is given, and can change much with that order. The plasma energy and colour can be far off if the moments are false.", "The lowest plasmon is taken as the first energy at which ε₁ rises through zero with an ε₂ under 2, or under 5 if that zero is sharp. The strongest peak of energy loss can lie far higher. Over 8 eV ε₁ often grazes zero, so the plasmon can be many eV wide, and another zero could have counted. Its energy hasn't been tested against measurement.", "The remaining notes are on the crystal's structure and ground state.", "Without a U, r²SCAN can turn an insulating sulfide or selenide with moments into a metal, as r²SCAN did GaV₄S₈ in our tests, though most such metals had no gap in HSE06 either.", "r²SCAN can give a metal moments that are too large, or that the real one lacks, and can choose the wrong order."], "caution": "The crystal's structure or ground state is in some doubt; see the notes after the results.", "values": {"unscreened_plasma_energy_of_free_electrons_eV": 2.86, "least_unscreened_plasma_energy_over_polarisations_eV": 2.47, "polarisation_of_plasmon_and_onset": "along c", "lowest_plasmon_eV": 17.25, "interband_onset_eV": null, "reflectance_percent": {"450 nm": 31, "550 nm": 24, "633 nm": 21, "650 nm": 21}, "permittivity_at_633_nm": {"ε1": 3.4, "ε2": 4.1}, "dip_in_reflectance": {"wavelength_nm": 620, "reflectance_percent": 21}, "interband_ε2": {"0.5 eV": 59, "0.75 eV": 35, "1 eV": 11, "1.25 eV": 7.7, "1.5 eV": 4.7, "2 eV": 4.0, "3 eV": 7.4, "5 eV": 5.2}, "colour_CIELAB": {"L*": 56, "a*": -4, "b*": -10, "C*": 11}, "sunlight_absorbed_by_an_opaque_piece_percent": 58, "daylight_through_a_10_nm_film_percent": 60, "width_of_hyperbolic_range_eV": 0.0, "absorption_of_a_small_sphere_in_water_um2_per_um3": {"400 to 700 nm": 14, "700 to 1350 nm": 17}, "mean_interband_ε2_from_800_to_2500_nm": 21}, "structure": {"cell": {"a": 3.818, "c": 6.433}, "sites": [["Ag", "1a", 0, 0, 0], ["Mn", "1b", 0, 0, 0.5], ["Se", "2d", "1/3", "2/3", 0.2767]], "relaxed_in": "r²SCAN", "starting_structure": "a calculated one from the Alexandria database"}, "ground_state": {"method": "r²SCAN", "program": "dft", "energy_above_hull_meV_per_atom": 26, "magnetic_order": "ferromagnetic", "kind_of_order_is_decided_in_this_method": false}, "notes_on_the_results": {"notes": ["The free electrons' plasma energy is 2.86 eV (2.5 across c and 3.5 along c). The plasmon is given for light polarised along c, where the crystal conducts best. That polarisation's ε₁ first rises through zero at 1.62 eV, but with an ε₂ of 3.6 that is too damped to count as a plasmon. With such a loss a zero counts only if its width is under a fifth of its energy, and this one's width is 0.37 eV. The lowest zero that is sharp, or has little loss, is the plasmon at 17.25 eV.", "Up to 8 eV, the mean ε₂ of the transitions between bands has local peaks of 59 at 0.5 eV and 8.9 at 3.7 eV. For light polarised along c, the ε₂ of the transitions between bands is already over 1 at 0.3 eV, the lowest energy that is looked at, so no onset is given. A clear window, in which it stays under 1 just above the plasmon, is looked for only where the plasmon lies under 5 eV.", "At 633 nm, depending on the polarisation, it reflects 20% across c and 23% along c, a contrast of 3 points.", "Between 0.5 and 5 eV, a small sphere of it in water absorbs with its most prominent peak at 1.52 eV, where its cross-section for each volume is 31 μm² per μm³ and ε is −1.8 + 4.3i. By 5 eV that cross-section has risen further, to 49. The sphere's plasmon needs ε₁ near −3.5 and a small ε₂.", "From 4.31 eV to 4.63 eV, ε₁ is negative for one polarisation and positive for another, and that is the widest of several such stretches. But to count as hyperbolic it has to be larger in size than ε₂ in both, and no such range is 0.05 eV wide. Within that stretch it comes nearest at 4.44 eV, where ε is 2.0 + 6.0i across c and −0.52 + 8.8i along c.", "The remaining notes are on the crystal's structure and ground state.", "The crystal's relaxation began in space group R-3m with 4 atoms in the primitive cell, and didn't keep that symmetry.", "The magnetic order is undecided, since an order that lay near or below parallel spins in rougher runs has no final run on this structure."]}, "run_times": {"this_property": ["r²SCAN single point with independent-particle optics (4 atoms, 2,601 k-points, 65 bands, k·p interpolation between the k-points, spin-polarised): 2.5 min on 16 vCPUs (Intel Xeon)."]}}